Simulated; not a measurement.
{"formula": "Pd7GeAs2", "space_group": "I4/mmm", "property": "plasma frequency and Fermi velocity", "method": {"name": "r²SCAN", "program": "The DFT code and BoltzTraP2 26.3.1", "known_error": "In our tests on 28 metals, its plasma frequencies missed the measured ones by 13% in the median and were mostly too high, most of all in the magnets Fe and FeSn, at 1.7 and 2.6 times the measured."}, "notes": ["BoltzTraP2 interpolated the bands from 2044 irreducible k-points. The sums over the Fermi surface are at 300 K, without spin–orbit coupling. The plasma frequency is Drude's, unscreened. All electrons are taken to have one mean free path λ, which isn't calculated. Correlations that make electrons heavier are left out."], "values": {"plasma_frequency_eV": 3.84, "rms_fermi_velocity_1e5_m_per_s": 5.34, "resistivity_times_mean_free_path_1e-16_ohm_m2": 19.6, "lowest_plasma_frequency_eV": 3.73, "highest_plasma_frequency_eV": 3.89, "resistivity_times_mean_free_path_along_best_axis_1e-16_ohm_m2": 18.8, "resistivity_times_mean_free_path_along_worst_axis_1e-16_ohm_m2": 21.4}, "structure": {"cell": {"a": 3.949, "c": 20.459}, "sites": [["Pd", "2a", 0, 0, 0], ["Pd", "4d", 0, 0.5, 0.25], ["Pd", "8g", 0, 0.5, 0.0954], ["Ge", "2b", 0, 0, 0.5], ["As", "4e", 0, 0, 0.1704]], "relaxed_in": "r²SCAN", "starting_structure": "a calculated one from the Alexandria database"}, "ground_state": {"method": "r²SCAN", "program": "dft", "energy_above_hull_meV_per_atom": 63, "magnetic_order": "none"}, "notes_on_the_results": {"notes": ["The plasma frequency is 3.89 eV in the ab plane and 3.73 along c, with a root mean square of 3.84. On their own k-mesh, these sums have 0.32 states per eV and atom at the Fermi level.", "The resistivity times λ is 18.8 × 10⁻¹⁶ Ω m² in the ab plane and 21.4 along c, with a harmonic mean of 19.6."]}, "run_times": {"this_property": ["r²SCAN single point with band energies (10 atoms, 288 k-points, bands at 65 k-points): 24 s on 4 vCPUs (Intel Xeon).", "r²SCAN single point with band energies, 9 runs (10 atoms, 288 k-points): from 12 s (bands at 157 k-points) to 49 s (bands at 320 k-points) on 16 vCPUs, summing to 4.0 min.", "BoltzTraP2, band interpolation and Boltzmann transport, 5 runs (10 atoms, 7 bands): from 6 s (157 irreducible k-points) to 45 s (2,044 irreducible k-points) on 4 vCPUs (AMD EPYC), summing to 81 s.", "Together these used 70 vCPU-minutes."]}}